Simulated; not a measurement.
{"formula": "MnAs", "space_group": "P6_3/mmc", "property": "relaxed structure and ground state", "method": {"name": "PBEsol", "program": "dft", "in_general": "The crystal is relaxed with density functional theory in a plane-wave PAW code, using PBEsol, a GGA functional, with spin. DFT starts from a learned potential's guess (PET-MAD or PET-OMat) where that lies near the starting structure, and from the starting structure too where the guess goes far. A few collinear magnetic orders are tried wherever a moment survives, and the relaxation keeps the starting symmetry unless such an order lowers it. All this is at 0 K, for perfectly ordered crystals, without zero-point energy, spin–orbit coupling, a Hubbard U or long-range dispersion forces.", "caveats": ["It is sometimes given in P6₃mc, a subgroup of this structure's P6₃/mmc."]}, "caution": "Some of these results are doubtful; see the notes after them.", "structure": {"cell": {"a": 3.589, "c": 5.278}, "sites": [["Mn", "2a", 0, 0, 0], ["As", "2c", "1/3", "2/3", 0.25]], "relaxed_in": "PBEsol", "starting_structure": "a measured one from the Crystallography Open Database", "before_relaxation": {"space_group": "P6_3/mmc", "cell": {"a": 3.71, "c": 5.691}, "sites": [["Mn", "2a", 0, 0, 0], ["As", "2c", "1/3", "2/3", 0.25]]}}, "values": {"volume_Å3_per_atom": 14.72, "density_g_per_cm3": 7.33, "formation_energy_eV_per_atom": -0.193, "band_gap_eV": 0.0, "magnetic_order": "antiferromagnetic", "net_spin_moment_μB_per_formula_unit": 0.0, "largest_atomic_spin_moment_μB": 2.37}, "measured": ["Measured at an unlisted temperature: a = 3.710 Å and c = 5.691 Å (Wyckoff, Crystal Structures, volume 1, 1963; COD 9008898). That cell is probably in the old kX units, and so may be 0.2% too short. The relaxed volume is 13.2% smaller."], "notes_on_the_results": {"notes": ["Relaxed MnAs: space group P6_3/mmc, 4 atoms in the primitive cell, 14.72 Å³ per atom, 7.33 g/cm³", "Neighbours: Mn has 6 As at 2.46 Å and 2 Mn at 2.64 Å [MnAs₆ octahedron, angles 86 to 94°]. As has 6 Mn at 2.46 Å.", "Formation energy: −0.193 eV per atom, from α-Mn (space group I-43m, taken as ferrimagnetic, unlike the real metal) and grey As (space group R-3m).", "Magnetism: antiferromagnetic, with no net moment. Spins are opposed in half of the Mn–Mn pairs at 2.64 Å and in none at 3.59 Å. The spins form (001) layers 2.6 Å apart, two up and two down. The moments within atomic spheres, whose radii are about 0.4 of each atom's shortest bond and so grow with it, are Mn ±2.37; As ±0.08 and 0.00 μB.", "This is the lowest state found from 20 collinear starts. On the structure relaxed from parallel spins, rougher runs with fewer k-points give the states these energies in meV per Mn, by the share of Mn–Mn pairs that are opposed: this order (half at 2.67 Å, none at 3.57 Å and none at 6.18 Å), −7.1; parallel, 0; none at 2.67 Å, 1/3 at 3.57 Å and 2/3 at 6.18 Å, +4.4; none at 2.67 Å, 2/3 at 3.57 Å and 1/3 at 6.18 Å, +40; all at 2.67 Å, none at 3.57 Å and none at 6.18 Å, +40. With each relaxed and with the full k-points, this state lies 9.2 meV per Mn below parallel spins. The list leaves out further states, from +42 up.", "This order shifts atoms by up to 0.01 Å, which is averaged out in the structure above.", "Band gap (PBEsol): none, so it is a metal. The density of states at the Fermi level, averaged over about 0.1 eV, is 0.64 per eV per atom."]}, "run_times": {"this_calculation": ["The learned potential PET-OMat, first guess at the structure, which DFT may not use (4 atoms): 8 s on 4 vCPUs (Intel Xeon).", "PBEsol single point, 22 runs: from 5 s (4 atoms, 196 k-points, spin-polarised) to 20 s (8 atoms, 400 k-points, spin-polarised, light settings) on 4 vCPUs (AMD EPYC), summing to 3.4 min.", "PBEsol single point, 4 runs (spin-polarised): from 6 s to 19 s (both of those: 16 atoms, 252 k-points, light settings) on 16 vCPUs, summing to 40 s.", "PBEsol relaxation, 3 runs (spin-polarised): from 10 s (4 atoms, 700 k-points, 7 steps) to 19 s (8 atoms, 484 k-points, 6 steps) on 4 vCPUs (AMD EPYC), summing to 41 s.", "PBEsol relaxation, 3 runs (4 atoms, spin-polarised): from 10 s (4,693 k-points, 5 steps) to 15 s (4,332 k-points, 5 steps) on 16 vCPUs, summing to 37 s.", "PBEsol single point with band energies (8 atoms, 2,527 k-points, bands at 162 k-points, spin-polarised): 19 s on 16 vCPUs (AMD EPYC).", "Together these used 42 vCPU-minutes."]}}